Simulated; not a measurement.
{"formula": "K3V2MoO8", "space_group": "P-3m1", "property": "magnetic ordering temperature, exchange couplings and magnons", "method": {"name": "r²SCAN+U (U = 1 eV on V and 2.7 eV on Mo) fit to collinear orders' energies, with a classical Monte Carlo", "program": "The DFT code and UppASD 6.0.2", "known_error": "On oxides and fluorides with a U it was mostly too low, and came within a quarter of the measured ordering temperature for 7 of 9 in our first test but only 1 of 11 in a second, where it gave 0.1 to 2 times the measured one, and it was far too high for a ferromagnetic iodide."}, "notes": ["These values belong to the calculated collinear order, which may well not be the real one, and another order would have others.", "The couplings are from the energies of collinear orders, with the relaxed crystal held. 6 runs were made, in cells of up to 28 atoms. The k-meshes have 24 to 36 points.", "They are fitted to E = −Σ J e·e over pairs of unit vectors, so a positive J favours parallel spins. There are 3 couplings, out to 9.4 Å, which take in those of longer bonds. They have as many terms as there are energies, so nothing tests the fit.", "The model leaves out anisotropy, which can hold a collinear order against a small gain.", "The Curie–Weiss temperature is much rougher than an ordering temperature, and can have the wrong sign where couplings compete.", "A coupling's neighbours are the number of such pairs that an atom of its first site has, on average.", "With the same couplings, quantum spins S would have mean-field and Curie–Weiss temperatures (S + 1)/S times as large as these classical ones.", "With a U the couplings and magnons may still be too strong. Classical spins order too low, which can hide that in the temperature.", "The remaining notes are on the crystal's structure and ground state.", "The gap in r²SCAN+U may be too narrow, but a U on Mo or W can also open a gap in a crystal that is really a metal.", "r²SCAN+U can choose the wrong magnetic order, or give one to a crystal that really has none."], "caution": "Some of these results are doubtful; see the notes after them.", "values": {"neel_temperature_K": null, "mean_field_temperature_K": null, "curie_weiss_temperature_K": -92, "model_keeps_the_order": false, "magnon_bandwidth_meV": null, "mean_spins_with_what_they_induce_μB": {"Mo": 3.0}, "chief_couplings": [{"pair": "Mo–Mo", "distance_Å": 5.74, "neighbours": 6, "spins": "67% opposed", "J_meV": -3.94}, {"pair": "Mo–Mo", "distance_Å": 7.41, "neighbours": 2, "spins": "opposed", "J_meV": -0.13}, {"pair": "Mo–Mo", "distance_Å": 9.37, "neighbours": 12, "spins": "33% opposed", "J_meV": 0.01}]}, "structure": {"cell": {"a": 5.742, "c": 7.408}, "sites": [["K", "1a", 0, 0, 0], ["K", "2d", "1/3", "2/3", 0.3198], ["V", "2d", "1/3", "2/3", 0.752], ["Mo", "1b", 0, 0, 0.5], ["O", "2d", "1/3", "2/3", 0.9744], ["O", "6i", 0.1701, 0.8299, 0.669]], "relaxed_in": "r²SCAN+U (U = 1 eV on V and 2.7 eV on Mo)", "starting_structure": "a calculated one from the Alexandria database"}, "ground_state": {"method": "r²SCAN+U", "program": "dft", "energy_above_hull_meV_per_atom": 0, "magnetic_order": "antiferromagnetic"}, "notes_on_the_results": {"notes": ["All of one atom's couplings add up to: Mo +8.16 meV. In such a sum each counts as positive where it favours this order. In the model, parallel spins lie 16 meV per spin above this order, with the structure held.", "Cooled in UppASD, the model ends in a spiral or canted state, 2.0 meV per spin below this order. That gain is 32.6% of the cooled state's energy. In that state the Mo–Mo pairs at 5.74 Å that are parallel in this order have a mean cosine of −0.50, and the Mo–Mo pairs at 5.74 Å that are opposed in this order have a mean cosine of −0.50.", "In a classical Monte Carlo (UppASD) the cooled state orders at 18 K, against 47 K in mean field. Since that state isn't the collinear order that was calculated, neither of its temperatures is given as a value. In one direction its order has next to no stiffness, since its layers or chains are hardly coupled or since couplings cancel, and a lone layer or chain of such spins never quite orders. So the Monte Carlo's figure is only an estimate: the temperature at which the order spreads across the finite sample that was simulated, or across one of its layers. Whether and where the real crystal orders would depend on its anisotropy and on quantum fluctuations, which are left out.", "The remaining notes are on the crystal's structure and ground state.", "A non-collinear magnetic order, of which none was calculated, is likely to be lower."]}, "run_times": {"this_property": ["r²SCAN+U single point, 4 runs (28 atoms, 24 k-points, spin-polarised): 6 to 7 s each on 16 vCPUs (AMD EPYC), summing to 27 s.", "r²SCAN+U single point, 2 runs (28 atoms, 36 k-points, spin-polarised): 11 to 14 s each on 4 vCPUs (AMD EPYC).", "UppASD, classical Heisenberg Monte Carlo temperature scan with the model's ground state (2 spins and 20 couplings per cell, supercells of some thousands of spins): 25 s on 16 vCPUs (AMD EPYC).", "Together these used 16 vCPU-minutes."]}}